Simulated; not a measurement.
{"formula": "Hf8Al", "space_group": "I4/mmm", "property": "plasma frequency and Fermi velocity", "method": {"name": "r²SCAN", "program": "The DFT code and BoltzTraP2 26.3.1", "known_error": "In our tests on 28 metals, its plasma frequencies missed the measured ones by 13% in the median and were mostly too high, most of all in the magnets Fe and FeSn, at 1.7 and 2.6 times the measured."}, "notes": ["BoltzTraP2 interpolated the bands from 282 irreducible k-points. The sums over the Fermi surface are at 300 K, without spin–orbit coupling. The plasma frequency is Drude's, unscreened. All electrons are taken to have one mean free path λ, which isn't calculated. Correlations that make electrons heavier are left out."], "structure": {"cell": {"a": 9.453, "c": 4.333}, "sites": [["Hf", "8h", 0.3349, 0.3349, 0], ["Hf", "8i", 0.3318, 0, 0], ["Al", "2a", 0, 0, 0]], "relaxed_in": "r²SCAN", "starting_structure": "a calculated one from the Alexandria database"}, "values": {"plasma_frequency_eV": 2.99, "rms_fermi_velocity_1e5_m_per_s": 3.0, "resistivity_times_mean_free_path_1e-16_ohm_m2": 18.0, "lowest_plasma_frequency_eV": 2.95, "highest_plasma_frequency_eV": 3.06, "resistivity_times_mean_free_path_along_best_axis_1e-16_ohm_m2": 17.4, "resistivity_times_mean_free_path_along_worst_axis_1e-16_ohm_m2": 18.3}, "ground_state": {"method": "r²SCAN", "program": "dft", "energy_above_hull_meV_per_atom": 49, "magnetic_order": "none"}, "notes_on_the_results": {"notes": ["The plasma frequency is 2.95 eV in the ab plane and 3.06 along c, with a root mean square of 2.99. On their own k-mesh, these sums have 0.82 states per eV and atom at the Fermi level.", "The resistivity times λ is 18.3 × 10⁻¹⁶ Ω m² in the ab plane and 17.4 along c, with a harmonic mean of 18.0."]}, "run_times": {"this_property": ["r²SCAN single point with band energies (9 atoms, 320 k-points, bands at 48 k-points): 44 s on 4 vCPUs (Intel Xeon).", "r²SCAN single point with band energies, 4 runs (9 atoms, 320 k-points): from 11 s (bands at 110 k-points) to 27 s (bands at 320 k-points) on 16 vCPUs (AMD EPYC), summing to 77 s.", "BoltzTraP2, band interpolation and Boltzmann transport, 3 runs (9 atoms): from 3 s (9 bands, 48 irreducible k-points) to 4 s (9 bands, 282 irreducible k-points) on 4 vCPUs (AMD EPYC), summing to 10 s.", "Together these used 24 vCPU-minutes."]}}